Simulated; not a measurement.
{"formula": "Li6NBr3", "space_group": "Ibca", "property": "point defect", "of": {"defect": "Br vacancy", "site": ["Br", "8d", 0.25, 0.2306, 0]}, "method": {"name": "r²SCAN supercell at one k-point, searched from several starting structures in PBEsol, corrected for its size, and set against HSE06's band edges", "program": "VASP 6.6.1, with our DFT code for the band edges and the permittivity, and pydefect 0.10.1 for the correction", "known_error": "Seven anion vacancies' levels were 0.6 eV from measured ones on average; formation energies were 0.5 eV off for Schottky and Frenkel pairs, nearly all in halides, and a like calculation of neutral oxygen vacancies was 0.8 eV off."}, "notes": ["Charges from +1 to −1 were calculated, in a supercell of 80 atoms whose images lie 11.4 Å apart. There, at one mean-value k-point, away from Γ, VASP relaxed eight defect structures with PBEsol, and then, with r²SCAN, the best at each charge that the defect held. A relaxation stops, often at its first step in the second functional, once it is predicted to gain under 4 meV more in the first or 8 meV in the second, and that gain is counted. One that runs out of steps may have up to 50 meV left. The size correction (after Kumagai and Oba) uses a static permittivity of 8.0 to 8.2 by axis. Of three sites it is on the one that is lowest at a charge of +1, by 0.07 and 0.08 eV in PBEsol. Its other charges were started only there, and on another site its levels may differ. Of the five sites that Br has, only three were calculated.", "The remaining notes are on the crystal's structure and ground state.", "The gap in r²SCAN is typically 20 to 30% too narrow, by our tests."], "caution": "Some of these results are doubtful; see the notes after them.", "values": {"host_band_gap_eV": 3.49, "stable_charges": [1, 0, -1], "transition_levels": [{"charges": "+1/0", "above_valence_band_eV": 2.37, "below_conduction_band_eV": 1.12}, {"charges": "0/-1", "above_valence_band_eV": 3.1, "below_conduction_band_eV": 0.38}], "formation_energy_with_fermi_level_at_valence_band_top_eV": {"+1": -1.63, "0": 0.74, "-1": 3.85}, "formation_energy_with_fermi_level_in_mid_gap_eV": 0.12, "growth_for_these_energies": {"favours_the_defect": "most", "chemical_potentials_from_elements_at_0_K_eV": {"Br": -3.48}, "in_equilibrium_with": ["the phases into which the crystal would decompose, in its place", "elemental Li", "solid LiBr from the Materials Project"]}, "opposite_growth": {"chemical_potentials_from_elements_at_0_K_eV": {"Br": -3.17}, "in_equilibrium_with": ["the phases into which the crystal would decompose, in its place", "N₂ gas at 1000 K and 1 bar", "solid LiBr from the Materials Project", "solid Li₅NBr₂ from the Materials Project"], "adds_to_formation_energy_eV": 0.32}, "unpaired_electrons": {"+1": 0, "0": 1, "-1": 0}, "capture_of_a_carrier": {"charge_before": 0, "captures": "hole", "zero_phonon_line_eV": 2.37, "relaxation_energy_eV": 0.85, "mean_phonon_energy_meV": 41, "huang_rhys_factor": 20.7, "classical_barrier_to_nonradiative_capture_eV": 0.69, "emission_peak_if_radiative_eV": 1.52, "emission_width_at_300_K_eV": 0.54}}, "structure": {"cell": {"a": 11.409, "b": 11.508, "c": 22.569}, "sites": [["Li", "16f", 0.0649, 0.1058, 0.0578], ["Li", "16f", 0.1066, 0.1114, 0.4646], ["Li", "16f", 0.1123, 0.0667, 0.9465], ["Li", "16f", 0.1358, 0.142, 0.2191], ["Li", "16f", 0.1462, 0.1792, 0.8067], ["Li", "16f", 0.1839, 0.1442, 0.6934], ["N", "8a", 0, 0, 0], ["N", "8b", 0.25, 0.25, 0.25], ["Br", "8c", 0.4713, 0, 0.25], ["Br", "8d", 0.25, 0.2306, 0], ["Br", "8e", 0, 0.25, 0.1368], ["Br", "8e", 0, 0.25, 0.3857], ["Br", "16f", 0.231, 0.0102, 0.127]], "relaxed_in": "r²SCAN", "starting_structure": "a calculated one from the Materials Project"}, "ground_state": {"method": "r²SCAN", "program": "our DFT code", "energy_above_hull_meV_per_atom": 8, "magnetic_order": "none"}, "notes_on_the_results": {"notes": ["Aligned by the mean electrostatic potential, HSE06's valence-band top lies 0.59 eV below r²SCAN's, and its conduction-band bottom 0.03 eV above r²SCAN's, whose gap is 2.86 eV with the supercell's settings. Unless it is said below, a deep level stays put while those edges move, so its depth changes by that edge's shift.", "At a charge of +1, its 6 nearest Li (at first 2.57 to 2.87 Å away) move about 0.3 Å outwards. At a charge of 0, with one unpaired electron and 43% of the atoms' spin on two Li and three N, its 6 nearest Li (at first 2.57 to 2.87 Å away) move by under 0.05 Å on average. At a charge of −1, its 6 nearest Li (at first 2.57 to 2.87 Å away) move about 0.2 Å inwards.", "These energies put the crystal 8 meV per atom above its competing phases of other formulas, which is within the functional's error, so it is taken as level with them, which narrows the chemical potentials' range or fixes them.", "At a charge of 0 the defect can capture a hole from the valence-band top, which frees 2.37 eV. The atoms then move, by 3.6 amu^½ Å in mass-weighted distance, and give 0.85 eV to phonons, so the emission peaks at 1.52 eV. Of that relaxation, 0.31 eV is the correction for the cell's size, mostly for the ions' polarisation beyond it. The motion and its forces are only those within the cell. By the forces that set off that motion, the phonons' mean energy is 41 meV, and so the Huang–Rhys factor is 21. That makes the band 0.44 eV wide at half its height in the cold, and 0.54 eV at 300 K. The two states' parabolas cross 0.69 eV up, which is the classical barrier to capture without light. Any error in HSE06's gap passes into these energies. Stiff modes rule the phonons' mean energy, so the Huang–Rhys factor is a lower bound. The hole is taken from its band's edge, though by this method it first traps itself in this crystal, by 0.74 eV, which would lower the zero-phonon line by as much. In our tests in GaN, this method's emission peaks were 0.15 to 0.9 eV too low.", "Br₂ and N₂ are taken as no richer than at 1000 K and 1 bar, and all else is at 0 K. With the Fermi level less than 1.63 eV above the valence-band top its energy is below zero, so it would form until it had pushed the Fermi level back.", "HSE06 often makes so wide a gap too narrow, by a few tenths of an eV or, in the widest, by over 2 eV, so levels may lie further from one edge or both than is given, and one just inside the true gap may be missed. The edges' error also passes into the formation energies of charged states, and of those with a shallow or localised carrier."]}, "run_times": {"this_property": ["Our DFT code, r²SCAN single point (80 atoms, 9 k-points): 12 s on 16 vCPUs (AMD EPYC).", "Our DFT code, HSE06 single point (80 atoms, 4 k-points): 5.3 min on 32 vCPUs (AMD EPYC).", "Our DFT code, r²SCAN single point with band energies (80 atoms, 16 k-points, bands at 4 k-points): 20 s on 16 vCPUs (AMD EPYC).", "Our DFT code, r²SCAN DFPT Γ-point phonons, permittivity and Born charges with their ground state (80 atoms, 16 k-points, further k-points of its own for the field's response): 9.6 min on 16 vCPUs (AMD EPYC).", "pydefect, finite-size charge corrections, 9 runs: 2 to 3 s each on 4 vCPUs (AMD EPYC), summing to 21 s.", "Its runs, timed or not, include those on the perfect crystal, and any on an element, but not those behind its hull of competing phases."]}}